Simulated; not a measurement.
{"formula": "Y4IrTeSe2", "space_group": "P2/m", "property": "Mössbauer parameters", "of": {"nucleus": "193Ir"}, "method": {"name": "r²SCAN+rVV10", "program": "dft", "known_error": "These runs use the DFT code's usual PAW data, as the ground state did."}, "notes": ["The hyperfine field rests on the calculated magnetic order, leaves out its orbital and dipolar parts, which can be as large, and isn't given as a value. It has hardly been tested at this nucleus, and may be several times off.", "Spin–orbit coupling is left out, which can move the gradients at and beside Ir and Te. In our tests it moved some heavy elements' by next to nothing, and Bi's in Bi₂Se₃ by over half.", "The gradients are those of the magnetic state, whose order, uneven filling of the orbitals or slight distortion can give a site a gradient or an asymmetry that the structure's symmetry forbids."], "caution": "The crystal's structure or ground state is in some doubt; see the notes after the results.", "values": {"sites": {"Ir": {"isomer_shift_mm_per_s": 3.16, "quadrupole_splitting_mm_per_s": -0.92, "Vzz_1e21_V_per_m2": -5.6, "asymmetry": 0.64, "Vzz_axis": "at 51° to its shortest bond (to Y)", "contact_hyperfine_field_T": null}}}, "structure": {"cell": {"a": 7.244, "b": 4.066, "c": 7.343, "beta": 108.83}, "sites": [["Y", "2m", 0.2457, 0, 0.7794], ["Y", "2n", 0.2316, 0.5, 0.2212], ["Ir", "1a", 0, 0, 0], ["Te", "1f", 0, 0.5, 0.5], ["Se", "1e", 0.5, 0.5, 0], ["Se", "1g", 0.5, 0, 0.5]], "relaxed_in": "r²SCAN+rVV10", "starting_structure": "a calculated one from the Alexandria database"}, "ground_state": {"method": "r²SCAN+rVV10", "program": "dft", "energy_above_hull_meV_per_atom": 75, "magnetic_order": "antiferromagnetic"}, "notes_on_the_results": {"notes": ["The parameters are for atoms at rest. Velocities are for the γ ray of 73 keV. The splitting has the sign of eQVzz, for the ground level's tabulated quadrupole moment Q of +751 mb (Stone, IAEA, INDC(NDS)-0833, 2021).", "At Ir, a coarser mesh of k-points changes the quadrupole splitting by 0.19 mm/s.", "At Ir the calculation gives a contact hyperfine field of size 41.1 T.", "By Löwdin's projections in the DFT code, Ir's d orbitals hold 8.18 electrons, and dxy + dx²−y² − (dxz + dyz)/2 − dz² is +0.01, with z along the axis of Vzz. These counts move charge from anions to cations, so they compare only between sites with like neighbours, and to about 0.03 electron. A positive imbalance makes Vzz more positive, but uneven p orbitals, which aren't counted, often outweigh it.", "The isomer shift is against Ir metal, from the density at the nucleus by a straight line that is fitted to the measured shifts of 7 sites. So few sites make the known error itself unsure, and five of them are complex ions, which we calculated in salts of our own choice.", "The remaining notes are on the crystal's structure and ground state.", "Only some starts reach its moments, and DFT often gives such a metal moments that the real one lacks, so this one's may not be real."]}, "run_times": {"this_property": ["r²SCAN+rVV10 single point with electric field gradients (16 atoms, 486 k-points, spin-polarised): 2.2 min on 16 vCPUs (Intel Xeon).", "r²SCAN+rVV10 single point with electric field gradients on a coarser k-mesh as a check (16 atoms, 216 k-points, spin-polarised): 1.7 min on 16 vCPUs (Intel Xeon).", "r²SCAN+rVV10 single point (16 atoms, 216 k-points, spin-polarised): 71 s on 16 vCPUs (AMD EPYC).", "Together these used 82 vCPU-minutes."]}}